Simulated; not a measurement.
{"step": "MoO2(acac)2* → MoO2(acac)* + acac*", "covered_by": "Al*, 9 in the cell, or 5.4 a nm²", "abbreviations": {"acac": "acetylacetonate, C5H7O2"}, "face": "Mo(321)", "about": "Part of a network of reactions for the thermal atomic layer deposition of Mo on itself. The slab was cut from the crystal at rev-vdW-DF2's lattice (a = 3.149 Å), and is 8.2 Å thick, with its lowest 45% of atoms held. It has narrow (110) terraces, between close-packed steps. In rev-vdW-DF2's tests of this slab with Cl, CO and an adatom, a finer k-mesh than the energies' moved an energy of adsorption by up to 0.02 eV (0.9%), a wider cell (where the site was the same) by 0.010 eV (0.5%), and more held layers by 0.007 eV (0.4%), where the percentages are of those energies' mean size.", "method": "Plane-wave PAW DFT in our DFT code. rev-vdW-DF2 made the structures and vibrations, from starts that learned potentials proposed, and r²SCAN+rVV10, optB88-vdW and RPBE are single points on those structures. optB88-vdW is close kin to rev-vdW-DF2, so their agreement shows little. RPBE has no dispersion, so it binds large fragments too weakly, to the slab and to each other. A star marks what is adsorbed. Energies are electronic, with no zero-point energy unless they say so. PET-MAD ran with D3 dispersion. The slab is Mo99, with its lowest 45 atoms held, in a cell of 1.67 nm² by 27.5 Å, with a dipole correction. Its k-mesh is 2×2 shifted for structures and 2×2 shifted for energies, which are extrapolated from a Gaussian smearing of 0.2 eV. Each energy had a search for lower electronic states. rev-vdW-DF2's also tested for a magnet, and the other methods have spin only where it found one. In a bond or a structure the slab's atoms are marked (s) and the layer's (l), and z is from the slab's highest atom under the layer alone. Atoms count as bonded within 1.22 times the sum of their covalent radii plus 0.1 Å, and hollows of different stacking aren't told apart. Wavenumbers are with the slab held still, so by the reduced mass the stretch of a bond to one of its atoms is too low, by up to about half where that atom is much the lighter. The layer is held still too, so the stretch of a heavy atom's bond to one of its light atoms can be several times too low. The layer serves as the surface. Its atoms stay near their places in the lowest arrangement found in which all touch the slab, and none of the slab's moves by over about 1.8 Å. Each energy is taken against that layer alone. Whatever the equation names is added to the whole layer. Whether such a layer would form, or last at a process's temperature, isn't tested here. Each reactant and product is at its lowest found, in a cell of its own with the whole layer.", "the_layer_alone_in_rev-vdW-DF2": {"copies_by_their_bonds": {"Al to 6 Mo": 9}, "contacts_of_bonding_length_between_copies": {"Al–Al": 9}}, "search": "The learned potential PET-MAD began 32 scans, and refined the lowest. DFT tried 3 of its lowest paths, and a lower one may exist. Moves between sites are taken to be faster than the step.", "known_errors": ["Against 15 barriers of small molecules on Ru, Rh, Ir and NiAl, derived from measurements (three are those of functionals that match molecular beams, one of them RPBE), the mean absolute error was 0.41 eV (46% of the mean size) in rev-vdW-DF2, 0.50 (55%) in r²SCAN+rVV10, 0.35 (39%) in optB88-vdW and 0.16 (18%) in RPBE. On average rev-vdW-DF2 put the 7 from the gas 0.56 eV (77%) too low, the 5 splittings on the surface 0.29 eV (31%) too low and the 3 recombinations 0.28 eV (22%) too high. In rev-vdW-DF2, 29 differences between them of over 0.2 eV (0.87 on average) were 58% off, and 86% had the right sign. So rev-vdW-DF2 missed our pass mark (0.2 eV and 25%, with differences under 50% off and 85% right in sign). RPBE met it. Trends between faces are barely tested. No measured case had a halogen, a precursor or a large ligand, or was on Mo or a silicide.", "In all 26 whole reactions that were checked against tabulated enthalpies (of metal halides, carbonyls and RuO₄), all four methods put the way from the gaseous precursor to the film too far uphill, by a mean 1.6 to 1.9 eV a molecule (47% to 57% of the mean size). Their spread doesn't show this error, and how it's shared among the steps is unknown.", "That check is of clean faces. Among spectators only two values were checked, water's binding among O on Ru and CO's barrier to burning among O on Rh (with 0.44 of a layer, against the measured 0.5), and the mean absolute error was 0.18 eV (20% of the mean size) in rev-vdW-DF2, 0.33 (37%) in r²SCAN+rVV10, 0.18 (21%) in optB88-vdW and 0.27 (30%) in RPBE. These are too few for a pass.", "A lower arrangement may exist. A fragment that is no step's reactant has seldom had such a start.", "Of 161 random states and tops on covered faces, a search twice as long from another seed found one lower by over 0.1 eV for 29 (18%), by 1.12 eV at most, and only a higher one for 25. It found one for 1 of the 2 that had none.", "In 14 random cases with no spin in the narrower cells, VASP's r²SCAN+rVV10 gave the saddles' heights over their two ends within 0.008 eV of this program's on average (1.0% of their mean size), and 0.04 eV at worst."], "outcome": "The top is a saddle that was converged on DFT's forces, with a negative curvature along its mode. DFT relaxations from its two sides gave the structures before and after it. Those could stop at 0.05 eV/Å, so either may be a shelf and no true minimum.", "top_above_the_reactants_eV": {"covered": {"rev-vdW-DF2": 1.03, "r²SCAN+rVV10": 1.31, "optB88-vdW": 0.87, "RPBE": 0.71, "range": "0.60 eV, 61% of their mean size (0.44 eV without RPBE)"}}, "top_above_the_free_molecule_eV": {"covered": {"rev-vdW-DF2": -5.05, "r²SCAN+rVV10": -5.5, "optB88-vdW": -5.28, "RPBE": -2.04, "range": "3.46 eV, 77% of their mean size (0.45 eV without RPBE)", "signs": "agree"}}, "rates": {"about": "By transition-state theory, at kT/h over the highest in free energy of the top and the two sides, with no tunnelling, diffusion or count of equivalent paths. Where two fragments meet, a constant is per site, and is to be multiplied by both coverages. The adsorbate's atoms vibrate harmonically on a rigid slab, with imaginary modes and those under 50 cm⁻¹ raised to that, which understates the entropy of what is loosely bound. They leave out the layer's own vibrations and the entropy of its arrangements. The products apart have no energy here, so no rise to them is counted.", "°C": [200, 300, 400], "forward": {"rev-vdW-DF2_zero_point_change_to_the_top_eV": 0.0, "rev-vdW-DF2_prefactor_over_the_top_at_300_°C_per_s": "1.7e+14", "log10_rate_constant_per_s": {"rev-vdW-DF2": [3.1, 5.1, 6.6], "r²SCAN+rVV10": [0.2, 2.8, 4.5], "optB88-vdW": [4.8, 6.6, 7.8], "RPBE": [6.6, 8.0, 9.0], "range": [6.4, 5.2, 4.5], "range_without_RPBE": [4.6, 3.8, 3.3]}}, "from_the_gas": {"about": "Of an ideal gas that is trapped at every collision, and then either leaves or takes this step, on 15 sites a nm².", "collisions_per_site_and_s_at_10_Pa": [4500.0, 4100.0, 3700.0], "log10_chance_per_collision": {"rev-vdW-DF2": [0.0, 0.0, 0.0], "r²SCAN+rVV10": [0.0, 0.0, 0.0], "optB88-vdW": [0.0, 0.0, 0.0], "RPBE": [0.0, 0.0, 0.0], "range": [0.0, 0.0, 0.0], "range_without_RPBE": [0.0, 0.0, 0.0]}}}, "in_rev-vdW-DF2": {"apart": {"MoO2(acac)2*": "Mo to 1 Al and 4 Mo; C to 1 Mo; H to 1 Mo; C to 2 Mo; O to 1 Mo (×2); C to 1 Al; O to 1 Al; O to 2 Al; O to 2 Al and 1 Mo"}, "along_the_path": {"before": {"eV_against_the_top_on_the_structures_mesh": -0.2, "parting_Mo1–O7_Å": 2.12, "bonded": "Mo to 1 Al and 4 Mo; O to 1 Mo (×2); O to 1 Al; O to 2 Al; O to 2 Al and 1 Mo"}, "top": {"eV_against_the_top_on_the_structures_mesh": 0.0, "parting_Mo1–O7_Å": 2.6, "bonded": "Mo to 1 Al and 4 Mo; O to 2 Mo; O to 1 Al; O to 1 Mo; O to 2 Al; O to 2 Al and 1 Mo"}, "after": {"eV_against_the_top_on_the_structures_mesh": -0.57, "parting_Mo1–O7_Å": 4.1, "bonded": "Mo to 1 Al and 4 Mo; O to 1 Al and 1 Mo; O to 1 Al; O to 1 Mo; O to 2 Al; O to 2 Al and 1 Mo"}}, "at_the_top": {"bonds_to_the_slab_Å": {"Mo1–Mo(s)": [2.57, 2.71, 2.9, 3.05], "Mo1–Al(l)": [2.82], "O7–Mo(s)": [2.26, 2.28], "O15–Al(l)": [1.81], "O21–Mo(s)": [2.21], "O30–Al(l)": [1.81, 1.84], "O31–Al(l)": [1.88, 1.92], "O31–Mo(s)": [2.3]}, "own_bonds_Å": {"C2–C6": 1.5, "C6–O7": 1.33, "C6–C8": 1.4, "C8–C10": 1.4, "C10–C11": 1.5, "C10–O15": 1.29, "C16–C20": 1.49, "Mo1–O21": 2.13, "C20–O21": 1.31, "C20–C22": 1.4, "C22–C24": 1.4, "C24–C25": 1.5, "Mo1–O29": 2.1, "C24–O29": 1.28, "Mo1–O30": 2.2, "Mo1–O31": 2.11}, "bader_charge_e": -3.71, "bader_charges_e": {"Mo1": 1.2, "C2": 0.0, "C6": 0.64, "O7": -1.22, "C8": -0.03, "C10": 0.72, "C11": 0.02, "O15": -1.36, "C16": -0.0, "C20": 0.66, "O21": -1.18, "C22": -0.03, "C24": 0.76, "C25": 0.02, "O29": -1.14, "O30": -1.57, "O31": -1.53}, "work_function_eV": {"the_layer_alone": 4.58, "with_it": 3.43}, "wavenumbers_cm-1": "88i 37 47 59 71 78 95 101 115 120 129 141 141 149 160 168 178 179 196 206 213 222 246 255 264 275 310 370 400 414 421 440 453 466 495 505 509 548 556 590 621 624 647 771 782 882 926 930 937 991 992 1003 1005 1007 1009 1010 1014 1160 1179 1241 1262 1312 1331 1334 1342 1345 1348 1390 1392 1407 1411 1416 1420 1421 1423 1455 1477 1518 1524 2829 2915 2934 2941 2948 2969 2990 3001 3033 3035 3046 3048 3075 3113", "structure_Å": "Mo1 0.00 0.00 1.61; C2 2.77 2.05 3.48; H3 3.17 2.47 4.41; H4 3.52 2.18 2.68; H5 2.63 0.96 3.60; C6 1.48 2.68 3.09; O7 1.04 2.37 1.87; C8 0.77 3.45 4.02; H9 1.15 3.38 5.04; C10 -0.29 4.34 3.83; C11 -1.04 4.89 5.01; H12 -0.66 4.52 5.97; H13 -2.10 4.62 4.91; H14 -1.00 5.99 4.99; O15 -0.69 4.78 2.69; C16 -4.01 -0.89 3.28; H17 -4.62 0.01 3.06; H18 -4.34 -1.34 4.22; H19 -4.19 -1.61 2.45; C20 -2.56 -0.54 3.31; O21 -2.05 -0.09 2.19; C22 -1.81 -0.68 4.48; H23 -2.35 -1.02 5.36; C24 -0.46 -0.36 4.64; C25 0.17 -0.39 6.01; H26 1.05 -1.05 5.99; H27 -0.52 -0.73 6.78; H28 0.54 0.62 6.26; O29 0.33 -0.01 3.68; O30 0.06 -2.17 1.96; O31 2.06 -0.42 1.44; Mo(s) -0.69 -1.05 -0.78; Mo(s) 1.70 0.27 -0.72; Mo(s) -2.62 0.58 0.17; Mo(s) -0.39 2.08 0.15; Al(l) 1.65 -2.21 1.04; Mo(s) 2.04 3.36 0.07; Al(l) -0.29 5.00 0.93; Al(l) -0.85 -3.37 0.96; Al(l) 3.90 -0.54 0.91"}}, "notes": ["On the clean face's lowest proposed path DFT found no saddle, as it only falls towards the products, so there is no top to compare."], "doubts": ["Some of these results are doubtful; see the notes after them."], "notes_on_the_results": {"doubts": ["In rev-vdW-DF2 1 of 5 starts of MoO2(acac)2* on the clean face didn't stay as they were. The lowest of those became MoO(acac)2* + O*, 1.25 eV above the given state, which may be short-lived."]}, "run_times": ["a search for a fragment's layers with the learned potential PET-MAD (135 atoms): 2,510 s on 16 vCPUs (Intel Xeon).", "anneals by molecular dynamics, and relaxations with a learned potential, and not DFT (108 atoms): 92 s on one shared H100.", "relaxations with a learned potential, and not DFT (108 atoms): 2 s on one shared H100.", "rev-vdW-DF2 relaxation of a slab in our DFT code, 2 runs (108 atoms): 187 to 347 s each on 16 vCPUs (Intel Xeon).", "rev-vdW-DF2 single point on a slab in our DFT code, with a search for lower electronic states, 4 runs (108 to 139 atoms): 54 to 1,024 s each on 16 vCPUs (AMD EPYC, Intel Xeon).", "a search for a fragment's poses with the learned potential PET-MAD (139 atoms): 2,208 s on 16 vCPUs (Intel Xeon).", "a search for a step's saddles with the learned potential PET-MAD (139 atoms): 2,170 s on 16 vCPUs (Intel Xeon).", "rev-vdW-DF2 search for a saddle and its ends in our DFT code, with the learned potential PET-MAD choosing the steps (139 atoms): 2,795 s on 16 vCPUs (AMD EPYC).", "r²SCAN+rVV10 single point on a slab in our DFT code, with a search for lower electronic states, 2 runs (108 to 139 atoms): 547 to 636 s each on 16 vCPUs (Intel Xeon).", "optB88-vdW single point on a slab in our DFT code, with a search for lower electronic states, 2 runs (108 to 139 atoms): 81 to 100 s each on 16 vCPUs (AMD EPYC).", "RPBE single point on a slab in our DFT code, with a search for lower electronic states, 2 runs (108 to 139 atoms): 58 to 60 s each on 16 vCPUs (AMD EPYC, Intel Xeon).", "rev-vdW-DF2 force constants of an adsorbate by finite differences in our DFT code, 6 runs (139 atoms): 1,157 to 5,354 s each on 16 vCPUs (AMD EPYC, Intel Xeon)."]}